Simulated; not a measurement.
{"series": "Loss of L from Ru(CO)4L as a neutral molecule, in the gas", "what_changes": "the ligand L", "about": "These values are gathered from the members' own records, and the series may have further members that aren't given here. A pair of members is compared in the methods that have both. The methods disagree on it if two put it in opposite orders, each by more than any stated margin, and it's otherwise too close to tell if one is within that margin. Signs are counted likewise. A percentage is null where the mean size is within the margin. Agreement between methods doesn't show that they're right.", "quantities": [{"quantity": "the reaction's enthalpy at 298 K, in kJ/mol", "methods_and_checks": ["Single points, in Gaussian bases, on PBE0-D3(BJ) structures, with shared vibrational and spin–orbit terms. CCSD(T) is in a triple-zeta basis, with MP2's correction to quadruple zeta. A member may never have been made. The check that follows covers only the members that are marked as within it. On 25 measured binding enthalpies of neutral ligands (mostly CO on transition metals, and amines and ethers on group 13), ωB97M-V is off by a mean of 13 kJ/mol (12%), and misses the marks that were set beforehand."], "members": [{"member": "Ru(C2H4)(CO)4 (L = C2H4, ethylene)", "note": "It's within the check.", "ωB97M-V": 124.4, "PBE0-D3(BJ)": 123.4, "r²SCAN-D4": 123.7, "ωB97M(2)": 137.5, "CCSD(T)": 124.9}, {"member": "Ru(vtms)(CO)4 (L = vtms, vinyltrimethylsilane)", "note": "It's within the check.", "ωB97M-V": 128.0, "PBE0-D3(BJ)": 125.8, "r²SCAN-D4": 125.6, "ωB97M(2)": 144.1, "CCSD(T)": 132.7}, {"member": "Ru(C2Me2)(CO)4 (L = C2Me2, 2-butyne)", "note": "It's within the check.", "ωB97M-V": 108.3, "PBE0-D3(BJ)": 108.5, "r²SCAN-D4": 108.3, "ωB97M(2)": 120.0, "CCSD(T)": 110.4}, {"member": "Ru(CO)5 (L = CO, carbonyl)", "note": "It's within the check.", "ωB97M-V": 125.8, "PBE0-D3(BJ)": 140.5, "r²SCAN-D4": 145.1, "ωB97M(2)": 138.5, "CCSD(T)": 124.1}, {"member": "Ru(CO)4(N2) (L = N2, dinitrogen)", "note": "It's within the check.", "ωB97M-V": 28.9, "PBE0-D3(BJ)": 36.1, "r²SCAN-D4": 42.7, "ωB97M(2)": 38.4, "CCSD(T)": 26.4}, {"member": "Ru(CO)4(CNMe) (L = CNMe, methyl isocyanide)", "note": "It's within the check.", "ωB97M-V": 150.5, "PBE0-D3(BJ)": 165.0, "r²SCAN-D4": 166.3, "ωB97M(2)": 166.8, "CCSD(T)": 154.0}, {"member": "Ru(CO)4(PF3) (L = PF3, trifluorophosphine)", "note": "It's within the check.", "ωB97M-V": 142.4, "PBE0-D3(BJ)": 145.6, "r²SCAN-D4": 144.0, "ωB97M(2)": 152.3, "CCSD(T)": 140.3}, {"member": "Ru(CO)4(PH3) (L = PH3, phosphine)", "note": "It's within the check.", "ωB97M-V": 119.7, "PBE0-D3(BJ)": 127.4, "r²SCAN-D4": 121.8, "ωB97M(2)": 132.2, "CCSD(T)": 119.0}, {"member": "Ru(CO)4(PMe3) (L = PMe3, trimethylphosphine)", "note": "It's within the check.", "ωB97M-V": 183.2, "PBE0-D3(BJ)": 195.6, "r²SCAN-D4": 193.8, "ωB97M(2)": 200.7, "CCSD(T)": 187.0}, {"member": "Ru(CO)4(PEt3) (L = PEt3, triethylphosphine)", "note": "It's within the check.", "ωB97M-V": 192.9, "PBE0-D3(BJ)": 204.8, "r²SCAN-D4": 201.1, "ωB97M(2)": 209.9, "CCSD(T)": 196.3}, {"member": "Ru(CO)4(NH3) (L = NH3, ammine)", "note": "It's within the check.", "ωB97M-V": 87.1, "PBE0-D3(BJ)": 89.1, "r²SCAN-D4": 93.2, "ωB97M(2)": 94.7, "CCSD(T)": 85.5}, {"member": "Ru(CO)4(NMe3) (L = NMe3, trimethylamine)", "note": "It's within the check.", "ωB97M-V": 102.5, "PBE0-D3(BJ)": 98.8, "r²SCAN-D4": 105.8, "ωB97M(2)": 117.0, "CCSD(T)": 110.2}, {"member": "Ru(CO)4(py) (L = py, pyridine)", "note": "It's within the check.", "ωB97M-V": 100.8, "PBE0-D3(BJ)": 103.1, "r²SCAN-D4": 108.6, "ωB97M(2)": 114.9, "CCSD(T)": 105.8}, {"member": "Ru(CO)4(NCMe) (L = NCMe, acetonitrile)", "note": "It's within the check. ", "ωB97M-V": 79.0, "PBE0-D3(BJ)": 84.6, "r²SCAN-D4": 88.6, "ωB97M(2)": 90.2, "CCSD(T)": 79.1}, {"member": "Ru(CO)4(OH2) (L = OH2, aqua)", "note": "It's within the check.", "ωB97M-V": 31.9, "PBE0-D3(BJ)": 27.3, "r²SCAN-D4": 36.3, "ωB97M(2)": 34.2, "CCSD(T)": 25.3}, {"member": "Ru(CO)4(thf) (L = thf, tetrahydrofuran)", "note": "It's within the check.", "ωB97M-V": 62.1, "PBE0-D3(BJ)": 56.3, "r²SCAN-D4": 65.0, "ωB97M(2)": 69.4, "CCSD(T)": 61.9}, {"member": "Ru(CO)4(SMe2) (L = SMe2, dimethyl sulfide)", "note": "It's within the check.", "ωB97M-V": 104.6, "PBE0-D3(BJ)": 111.3, "r²SCAN-D4": 113.0, "ωB97M(2)": 119.3, "CCSD(T)": 106.8}], "agreement": {"margin": 4.0, "all methods": {"on_each_member's_sign": {"agree": 17, "disagree": 0}, "on_each_pair's_order": {"agree": 123, "disagree": 2, "too_close_to_tell": 11}}, "PBE0-D3(BJ) against ωB97M-V": {"on_each_member's_sign": {"agree": 17, "disagree": 0}, "on_each_pair's_order": {"agree": 126, "disagree": 0, "too_close_to_tell": 10}, "mean_difference": 4.18, "mean_absolute_difference_as_percent_of_the_mean_size": 5.6, "mean_absolute_difference_in_changes_between_members_as_percent_of_their_mean_size": 15.2}, "r²SCAN-D4 against ωB97M-V": {"on_each_member's_sign": {"agree": 17, "disagree": 0}, "on_each_pair's_order": {"agree": 123, "disagree": 0, "too_close_to_tell": 13}, "mean_difference": 6.52, "mean_absolute_difference_as_percent_of_the_mean_size": 6.2, "mean_absolute_difference_in_changes_between_members_as_percent_of_their_mean_size": 13.6}, "ωB97M(2) against ωB97M-V": {"on_each_member's_sign": {"agree": 17, "disagree": 0}, "on_each_pair's_order": {"agree": 127, "disagree": 0, "too_close_to_tell": 9}, "mean_difference": 12.2, "mean_absolute_difference_as_percent_of_the_mean_size": 11.1, "mean_absolute_difference_in_changes_between_members_as_percent_of_their_mean_size": 8.8}, "CCSD(T) against ωB97M-V": {"on_each_member's_sign": {"agree": 17, "disagree": 0}, "on_each_pair's_order": {"agree": 127, "disagree": 0, "too_close_to_tell": 9}, "mean_difference": 1.04, "mean_absolute_difference_as_percent_of_the_mean_size": 2.6, "mean_absolute_difference_in_changes_between_members_as_percent_of_their_mean_size": 7.8}}}, {"quantity": "the length of the bond that breaks, in Å", "methods_and_checks": ["Relaxed in PBE0-D3(BJ), in the DFT code. On 33 measured gas-phase bond lengths, PBE0-D3(BJ) is off by a mean of 0.009 Å (0.5%), and passes the marks that were set beforehand."], "members": [{"member": "Ru(CO)5 (L = CO, carbonyl)", "PBE0-D3(BJ)": 1.942}, {"member": "Ru(CO)4(N2) (L = N2, dinitrogen)", "PBE0-D3(BJ)": 2.043}, {"member": "Ru(CO)4(CNMe) (L = CNMe, methyl isocyanide)", "PBE0-D3(BJ)": 1.992}, {"member": "Ru(CO)4(PF3) (L = PF3, trifluorophosphine)", "PBE0-D3(BJ)": 2.235}, {"member": "Ru(CO)4(PH3) (L = PH3, phosphine)", "PBE0-D3(BJ)": 2.334}, {"member": "Ru(CO)4(PMe3) (L = PMe3, trimethylphosphine)", "PBE0-D3(BJ)": 2.353}, {"member": "Ru(CO)4(PEt3) (L = PEt3, triethylphosphine)", "PBE0-D3(BJ)": 2.367}, {"member": "Ru(CO)4(NH3) (L = NH3, ammine)", "PBE0-D3(BJ)": 2.208}, {"member": "Ru(CO)4(NMe3) (L = NMe3, trimethylamine)", "PBE0-D3(BJ)": 2.247}, {"member": "Ru(CO)4(py) (L = py, pyridine)", "PBE0-D3(BJ)": 2.177}, {"member": "Ru(CO)4(NCMe) (L = NCMe, acetonitrile)", "PBE0-D3(BJ)": 2.074}, {"member": "Ru(CO)4(OH2) (L = OH2, aqua)", "PBE0-D3(BJ)": 2.241}, {"member": "Ru(CO)4(thf) (L = thf, tetrahydrofuran)", "PBE0-D3(BJ)": 2.191}, {"member": "Ru(CO)4(SMe2) (L = SMe2, dimethyl sulfide)", "PBE0-D3(BJ)": 2.419}]}]}